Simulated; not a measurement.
{"formula": "TlSnIF2", "space_group": "P2_1/m", "property": "Bader charges", "method": {"name": "r²SCAN+rVV10, with Bader's analysis of the density", "program": "our DFT code", "known_error": "In our tests on over 100 crystals, our DFT code's and VASP's mean charges of an element differed by 0.01 e in the median, and by about 0.3 e at most, in perchlorates, where our DFT code's match a calculation with all the electrons."}, "notes": ["A Bader charge is not an oxidation state: in a salt it's usually smaller, and in an alloy it also counts how the atoms share the space.", "Our own script averages the atoms' charges, and gives any maximum of the density on a bond between two like atoms of a non-metal or metalloid to those atoms.", "The values leave out spin–orbit coupling.", "The remaining notes are on the crystal's structure and ground state.", "Without spin–orbit coupling, the gap in r²SCAN+rVV10 of a halide of Tl or Pb is typically about 10% too narrow.", "With spin–orbit coupling a gap in r²SCAN+rVV10 is usually too narrow, so it needn't be nearer the real one than the gap without."], "caution": "The crystal's structure or ground state is in some doubt; see the notes after the results.", "values": {"mean_charges_e": {"Tl": 0.69, "Sn": 1.5, "I": -0.59, "F": -0.8}, "mean_basin_volumes_Å3": {"Tl": 29.3, "Sn": 25.0, "I": 47.1, "F": 15.0}}, "structure": {"cell": {"a": 6.642, "b": 4.383, "c": 9.256, "beta": 101.99}, "sites": [["Tl", "2e", 0.1656, 0.25, 0.4202], ["Sn", "2e", 0.1916, 0.25, 0.9281], ["I", "2e", 0.5924, 0.25, 0.2989], ["F", "2e", 0.9415, 0.25, 0.0551], ["F", "2e", 0.9555, 0.25, 0.7485]], "relaxed_in": "r²SCAN+rVV10", "starting_structure": "a calculated one from the Alexandria database"}, "ground_state": {"method": "r²SCAN+rVV10", "program": "our DFT code", "energy_above_hull_meV_per_atom": 38, "magnetic_order": "none"}, "notes_on_the_results": {"notes": ["The remaining notes are on the crystal's structure and ground state.", "The crystal's relaxation moved far from the starting structure."]}, "run_times": {"this_property": ["Our DFT code, r²SCAN+rVV10 single point with Bader charges (10 atoms, 144 k-points): 38 s on 4 vCPUs (Intel Xeon)."]}}